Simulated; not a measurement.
{"step": "Si2H6* → 2 SiH3*", "face": "Ti₅Si₃(0001)", "about": "Part of a network of reactions for the thermal atomic layer deposition of Ti5Si3 on itself. The slab was cut from the crystal at rev-vdW-DF2's lattice (a = 7.444, c = 5.105 Å), and is 7.7 Å thick, with its lowest 53% of atoms held and Si and Ti outermost. In rev-vdW-DF2 it had the lowest surface energy of 13 endings of 3 low-index faces that aren't polar, each in its smallest cell, at chemical potentials midway between those of the film's equilibria with its two neighbouring solids. It's a magnet in rev-vdW-DF2, with up to 0.3 μB on an atom, and the learned potentials that proposed its structures take no spin. In rev-vdW-DF2's tests of this slab with Cl, CO and an adatom, a finer k-mesh than the energies' moved an energy of adsorption by up to 0.005 eV (0.2%), and more held layers by 0.08 eV (3.8%), where the percentages are of those energies' mean size. The moments lie in the slab's held underside, and the calculated crystal has none. They vary by a few μB a cell with the method and the k-mesh, at little cost in energy. r²SCAN+rVV10 would make the clean slab a stronger magnet, and 10 meV an atom lower than without spin, but that state isn't used.", "method": "Plane-wave PAW DFT in our DFT code. rev-vdW-DF2 made the structures and vibrations, from starts that learned potentials proposed, and r²SCAN+rVV10, optB88-vdW and RPBE are single points on those structures. optB88-vdW is close kin to rev-vdW-DF2, so their agreement shows little, and RPBE has no dispersion, so it binds large fragments too weakly. A star marks what is adsorbed. Each fragment is alone in its cell on a clean face, where a film that grows is crowded and rough. Energies are electronic, with no zero-point energy unless they say so. The slab is Ti54Si36, with its lowest 48 atoms held, in a cell of 1.44 nm² by 25 Å, with a dipole correction. Its k-mesh is 2×2 shifted for structures and 3×3 shifted for energies, which are extrapolated from a Gaussian smearing of 0.2 eV. Each energy had a search for lower electronic states. rev-vdW-DF2's also tested for a magnet, and the other methods have spin only where it found one. Wavenumbers are with the slab held still, so by the reduced mass the stretch of a bond to one of its atoms is too low, by up to about half where that atom is much the lighter. Reactants and products are each at their lowest found, and apart, from runs that aren't among those timed here. For a metal complex that any cycle doses, a whole silane, H2, O2, O3 and N2O, that is only among the forms in which it lands from the gas. Free molecules and solids were relaxed in rev-vdW-DF2 too, in cells and meshes of their own, and each method has one cutoff for them and the slab. Atoms count as bonded within 1.22 times the sum of their covalent radii plus 0.1 Å, and hollows of different stacking aren't told apart.", "search": "The learned potential PET-MAD began 18 scans and 40 guesses with the bonds half made, and refined the lowest, which it also tried at 24 other places. Another learned potential climbed from 32 copies of the lowest tops. DFT tried 3 of the lowest paths, and a lower one may exist. Moves between sites and conformers are taken to be faster than the step. One calculator jumped between all these structures, which is the likely cause of any warning on its trajectory's energy.", "known_errors": ["Against 15 barriers of small molecules on Ru, Rh, Ir and NiAl, derived from measurements (three are those of functionals that match molecular beams, one of them RPBE), the mean absolute error was 0.41 eV (46% of the mean size) in rev-vdW-DF2, 0.50 (55%) in r²SCAN+rVV10, 0.35 (39%) in optB88-vdW and 0.16 (18%) in RPBE. On average rev-vdW-DF2 put the 7 from the gas 0.56 eV (77%) too low, the 5 splittings on the surface 0.29 eV (31%) too low and the 3 recombinations 0.28 eV (22%) too high. In rev-vdW-DF2, 29 differences between them of over 0.2 eV (0.87 on average) were 58% off, and 86% had the right sign. So rev-vdW-DF2 missed our pass mark (0.2 eV and 25%, with differences under 50% off and 85% right in sign). RPBE met it. Trends between faces are barely tested. No measured case had a halogen, a precursor or a large ligand, or was on Mo or a silicide.", "A random 162 steps were searched again on PET-MAD alone, about three times as hard and from another seed. In rev-vdW-DF2 its top was over 0.1 eV lower (about 14% of a typical barrier) in 24, and that much higher in 11. Only 10 of the lower ones were converged saddles that lead to the products, and those were at most 0.5 eV lower.", "As a test of the program alone, VASP made r²SCAN+rVV10 single points on the same structures for 1099 steps of smaller fragments without spin. Its barriers differed from our DFT code's by a mean 0.004 eV (0.6% of their mean size), and by at most 0.03."], "outcome": "On the lowest proposed path DFT found no saddle, and its start relaxed straight to the products. The top is no stationary point: DFT relaxed it with its reacting coordinates held where PET-MAD's path was highest, and with springs on any other bond within the adsorbate that was about to part.", "top_above_the_reactants_eV": {"r²SCAN+rVV10": -0.06, "optB88-vdW": 0.01, "RPBE": 0.29}, "top_above_the_free_molecule_eV": {"r²SCAN+rVV10": -2.72, "optB88-vdW": -2.41, "RPBE": -1.39, "signs": "agree"}, "reaction_energy_eV": {"rev-vdW-DF2": -1.79, "r²SCAN+rVV10": -1.86, "optB88-vdW": -1.7, "RPBE": -1.4, "range": "0.46 eV, 27% of their mean size (0.16 eV without RPBE)", "signs": "agree"}, "rates": {"about": "By transition-state theory, at kT/h over the highest in free energy of the top and the two sides, with no tunnelling, diffusion or count of equivalent paths. Where two fragments meet, a constant is per site, and is to be multiplied by both coverages. The adsorbate's atoms vibrate harmonically on a rigid slab, with imaginary modes and those under 50 cm⁻¹ raised to that, which understates the entropy of what is loosely bound.", "°C": [200, 300, 400], "forward": {"rev-vdW-DF2_zero_point_change_to_the_top_eV": 0.05, "rev-vdW-DF2_prefactor_over_the_top_at_300_°C_per_s": "2.4e+11", "log10_rate_constant_per_s": {"rev-vdW-DF2": [11.9, 11.7, 11.7], "r²SCAN+rVV10": [11.5, 11.5, 11.4], "optB88-vdW": [10.9, 10.9, 11.0], "RPBE": [7.8, 8.4, 8.8], "range": [4.1, 3.3, 2.9], "range_without_RPBE": [1.0, 0.8, 0.7]}}, "backward": {"rev-vdW-DF2_zero_point_change_to_the_top_eV": 0.02, "rev-vdW-DF2_prefactor_over_the_top_at_300_°C_per_s": "4.5e+12", "log10_rate_constant_per_s": {"rev-vdW-DF2": [-5.7, -2.5, -0.2], "r²SCAN+rVV10": [-6.7, -3.3, -1.0], "optB88-vdW": [-5.7, -2.5, -0.2], "RPBE": [-5.6, -2.4, -0.1], "range": [1.1, 0.9, 0.9], "range_without_RPBE": [1.0, 0.8, 0.8]}}, "from_the_gas": {"about": "Of an ideal gas that is trapped at every collision, and then either leaves or takes this step, on 15 sites a nm².", "collisions_per_site_and_s_at_10_Pa": [10000.0, 9300.0, 8600.0], "log10_chance_per_collision": {"rev-vdW-DF2": [0.0, 0.0, 0.0], "r²SCAN+rVV10": [0.0, 0.0, 0.0], "optB88-vdW": [0.0, 0.0, 0.0], "RPBE": [0.0, 0.0, 0.0], "range": [0.0, 0.0, 0.0], "range_without_RPBE": [0.0, 0.0, 0.0]}}}, "in_rev-vdW-DF2": {"apart": {"Si2H6*": "Si to 3 Ti; H to 1 Ti (×3)", "SiH3*": "Si to 3 Ti; H to 1 Ti (×2)"}, "along_the_path": {"top": {"eV_against_the_top_on_the_structures_mesh": 0.0, "parting_Si1–Si5_Å": 3.23, "bonded": "Si to 1 Si and 1 Ti; H to 1 Ti (×3); Si to 3 Ti"}, "after": {"eV_against_the_top_on_the_structures_mesh": -0.01, "parting_Si1–Si5_Å": 3.36, "bonded": "Si to 1 Si and 1 Ti; H to 1 Ti (×3); Si to 3 Ti"}}, "at_the_top": {"bonds_to_the_slab_Å": {"Si1–Si(s)": [2.39], "Si1–Ti(s)": [2.67], "H4–Ti(s)": [1.97], "Si5–Ti(s)": [2.52, 2.56, 2.72], "H7–Ti(s)": [1.94], "H8–Ti(s)": [1.93]}, "own_bonds_Å": {"Si1–H2": 1.49, "Si1–H3": 1.5, "Si1–H4": 1.58, "Si5–H6": 1.49, "Si5–H7": 1.61, "Si5–H8": 1.6}, "bader_charge_e": -0.92, "bader_charges_e": {"Si1": 1.73, "H2": -0.65, "H3": -0.64, "H4": -0.65, "Si5": 1.23, "H6": -0.63, "H7": -0.65, "H8": -0.65}, "work_function_eV": {"clean": 4.54, "with_it": 4.53}, "d_band_centre_of_the_bonded_atoms_when_clean_eV": 0.95, "moment_of_the_cell_μB": {"clean": 2.07, "with_it": 1.72}, "largest_move_of_a_slab_atom_Å": 0.16, "wavenumbers_cm-1": "86 154 174 240 282 286 395 496 518 532 563 596 663 697 932 1127 1221 1237 1543 1575 1627 2099 2138 2146", "structure_Å": "Si1 0.00 0.00 1.85; H2 1.06 0.96 2.26; H3 -0.94 -0.12 3.01; H4 0.69 -1.42 1.76; Si5 -1.52 -2.85 1.68; H6 -1.10 -2.64 3.10; H7 -2.93 -2.08 1.77; H8 -1.62 -4.45 1.74; Ti(s) 0.22 -1.79 -0.12; Si(s) -1.40 0.25 -0.06; Ti(s) -1.36 -4.56 -0.17; Ti(s) -2.98 -1.80 -0.15"}}, "notes": ["In rev-vdW-DF2, r²SCAN+rVV10 the top lies below the reactants or the products, so the barrier is only the rise to the higher of those."], "doubts": ["Some of these results are doubtful; see the notes after them."], "notes_on_the_results": {"doubts": ["Si2H6* has no spin in r²SCAN+rVV10, which would make the slab a stronger magnet. Its energy includes rev-vdW-DF2's change with spin less the clean slab's, of -0.02 eV.", "Si2H6* had the program's warning on its electronic state: unconfirmed state.", "SiH3* has no spin in r²SCAN+rVV10, which would make the slab a stronger magnet. Its energy includes rev-vdW-DF2's change with spin less the clean slab's, of -0.02 eV.", "SiH3* had the program's warning on its electronic state: unconfirmed state.", "The top has no spin in r²SCAN+rVV10, which would make the slab a stronger magnet. Its energy includes rev-vdW-DF2's change with spin less the clean slab's, of -0.01 eV.", "The top had the program's warning on its electronic state: unconfirmed state.", "On PET-MAD the molecule broke as it landed in 20 of 40 tries, so it probably also has a faster way to split than this one."]}, "run_times": ["a search for a fragment's poses with the learned potential PET-MAD (98 atoms): 432 s on 16 vCPUs (Intel Xeon).", "a search for a step's saddles with the learned potential PET-MAD (98 atoms): 1,778 s on 16 vCPUs (Intel Xeon).", "rev-vdW-DF2 search for a saddle and its ends in our DFT code, with the learned potential PET-MAD choosing the steps, 2 runs (98 atoms): 4,184 to 8,644 s each on 16 vCPUs (Intel Xeon).", "rev-vdW-DF2 relaxation of a slab in our DFT code (90 atoms): 360 s on 16 vCPUs (AMD EPYC).", "rev-vdW-DF2 single point on a slab in our DFT code, with a search for lower electronic states, 5 runs (90 to 98 atoms): 38 to 9,352 s each on 16 vCPUs (AMD EPYC, Intel Xeon).", "r²SCAN+rVV10 single point on a slab in our DFT code, with a search for lower electronic states, 2 runs (90 to 98 atoms): 244 to 334 s each on 16 vCPUs (AMD EPYC, Intel Xeon).", "optB88-vdW single point on a slab in our DFT code, with a search for lower electronic states, 2 runs (90 to 98 atoms): 889 to 2,526 s each on 16 vCPUs (AMD EPYC).", "RPBE single point on a slab in our DFT code, with a search for lower electronic states, 2 runs (90 to 98 atoms): 784 to 1,175 s each on 16 vCPUs (AMD EPYC).", "searches for saddles and their ends with a learned potential, and not DFT (98 atoms): 35 s on one shared H100.", "rev-vdW-DF2 force constants of an adsorbate by finite differences in our DFT code, 2 runs (98 atoms): 923 to 2,039 s each on 16 vCPUs (AMD EPYC)."]}